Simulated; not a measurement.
{"formula": "Gd3ZnAlS7", "space_group": "P6_3", "property": "altermagnetism and spin splitting", "method": {"name": "r²SCAN", "program": "dft", "known_error": "Its classing of a given order agreed with a second analysis for all 137 antiferromagnets in our tests, and r²SCAN overstated the largest splitting by 40% in the one metal that we set against photoemission (Yang et al., arXiv:2405.12575)."}, "notes": ["These values belong to the calculated collinear order, which may well not be the real one, and another order would have others.", "A mean splitting is over a k-mesh with points where symmetry allows no splitting, which in our tests made it typically 5% too low, and can hide most of a small one.", "The remaining notes are on the crystal's structure and ground state.", "The gap in r²SCAN is typically 20 to 30% too narrow, by our tests.", "r²SCAN can choose the wrong magnetic order, or give one to a crystal that really has none."], "caution": "Some of these results are doubtful; see the notes after them.", "structure": {"cell": {"a": 9.785, "c": 6.21}, "sites": [["Gd", "6c", 0.1524, 0.3792, 0], ["Zn", "2a", 0, 0, 0.1602], ["Al", "2b", "1/3", "2/3", 0.4224], ["S", "2b", "1/3", "2/3", 0.7843], ["S", "6c", 0.0948, 0.572, 0.2686], ["S", "6c", 0.1099, 0.2561, 0.5795]], "relaxed_in": "r²SCAN", "starting_structure": "a calculated one from the Materials Project"}, "values": {"is_altermagnet": true, "largest_spin_moment_within_a_sphere_μB": 6.98, "wave_type": "d", "mean_splitting_in_the_top_1_eV_of_filled_states_eV": 0.009, "mean_splitting_in_the_bottom_1_eV_of_empty_states_eV": 0.005, "largest_splitting_in_those_filled_states_eV": 0.038, "is_clearly_below_other_sorts_of_order": false, "best_other_order_less_best_altermagnet_meV_per_magnetic_atom": 0.0}, "ground_state": {"method": "r²SCAN", "program": "dft", "energy_above_hull_meV_per_atom": 41, "magnetic_order": "antiferromagnetic", "kind_of_order_is_decided_in_this_method": false}, "notes_on_the_results": {"notes": ["In the calculated order, spins are opposed in 2/3 of the Gd–Gd pairs at 4.27 Å and in 1/3 at 4.48 Å. The real crystal's pattern can be another.", "It is an altermagnet, of d-wave type. No translation or inversion takes one spin's atoms to the other's, but a twofold screw rotation does. So the two spins' bands are split, with a sign that changes across two surfaces through Γ. Of the orders that were searched, the best that isn't an altermagnet lies within 0.5 meV per Gd of it, which is too close to rank. That compares the best order of each sort on the structure and k-points of the search's rougher runs, and so leaves out what each gains by relaxing. An order that alternates from cell to cell is no altermagnet. For each of the 7 distinct ways to double the cell, the one that is most like this order was also run, with no atom moved from this order's own relaxed structure. The lowest of those, which alternates across the (100) planes, lies within 0.5 meV per Gd of it, which is too close to rank. The energy that is given for the best other order counts the lowest of the doubled cells too.", "The splittings leave out spin–orbit coupling, and are between each band and the same band of the other spin at its k-point. The largest splitting found in the top 1 eV of the filled states is 0.038 eV, between −0.78 and −0.75 eV from the valence top, at a point near k = (0.2, 0, 0.43). Bands are paired in order of energy, which understates a splitting where they cross. Here k is in the reciprocal axes of the conventional cell.", "The remaining notes are on the crystal's structure and ground state.", "The crystal's relaxation moved far from the starting structure.", "The magnetic order is undecided, since the lowest states are too close to rank with confidence."]}, "run_times": {"this_property": ["r²SCAN single point, 8 runs (spin-polarised): from 64 s (24 atoms, 72 k-points) to 1.9 min (48 atoms, 36 k-points) on 16 vCPUs (AMD EPYC), summing to 10 min."]}}